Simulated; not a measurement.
{"formula": "AgCrP2S6", "space_group": "P2/c", "property": "lattice thermal conductivity", "of": {"temperature_K": 600}, "method": {"name": "the phonons' Boltzmann equation with three-phonon, four-phonon and isotope scattering but none by spins, and wave-like tunnelling between branches, on forces from r²SCAN+rVV10", "program": "The DFT code, phono3py 4.13 and FourPhonon 1.3, with our own scripts for the force constants", "known_error": "In our tests near 300 K, some in PBEsol, crystals that were too anharmonic for this method or had imaginary modes came out at 0.3 to 4 times the measured value."}, "notes": ["The forces are those of the antiferromagnetic state that was calculated, at 0 K. Heat that the spins carry is left out, and so is their scattering of phonons. That scattering would lower the lattice's part, above all where the spins are disordered. In our test at 300 K, MnF₂, MnO and MnTe, and NiO and Fe₂O₃ with a U, came out at 0.7 to 1.4 times their measured conductivities, but Cr₂O₃ at 3.4 times.", "An element's sites are numbered in the order in which the structure lists them.", "Wavevectors q are in the reciprocal axes of the conventional cell.", "The remaining notes are on the crystal's structure and ground state.", "Without a U, the gap in r²SCAN+rVV10 of a compound with moments on an open d shell can be several times too narrow.", "r²SCAN+rVV10 can choose the wrong magnetic order, or give one to a crystal that really has none."], "caution": "Some of these results are doubtful; see the notes after them.", "values": {"conductivity_W_per_m_K": null}, "structure": {"cell": {"a": 6.763, "b": 10.6, "c": 5.877, "beta": 105.81}, "sites": [["Ag", "2e", 0, 0.0626, 0.25], ["Cr", "2e", 0, 0.4217, 0.25], ["P", "4g", 0.1695, 0.2536, 0.797], ["S", "4g", 0.2282, 0.4232, 0.9913], ["S", "4g", 0.2375, 0.2696, 0.4824], ["S", "4g", 0.2847, 0.1033, 0.9817]], "relaxed_in": "r²SCAN+rVV10", "starting_structure": "a measured one from the Crystallography Open Database"}, "ground_state": {"method": "r²SCAN+rVV10", "program": "dft", "energy_above_hull_meV_per_atom": 0, "magnetic_order": "antiferromagnetic"}, "notes_on_the_results": {"notes": ["The conductivity isn't settled, since at 600 K the calculated widths of its phonons are on average 14.2% of their frequencies, and we trust this perturbation theory only up to 8%. Without four-phonon scattering, whose calculated rates are unsure once they are so high, the mean width would be 7.7%. The fitted force constants give no imaginary phonon.", "Much of the heat would pass by tunnelling between modes, which this method overestimates in a crystal of weakly bound layers, chains or molecules. The solution itself came to 0.48 W/(m K), as a mean over directions. That and the figures below may be far off, and count as no values. In our tests, crystals that were too anharmonic mostly came out at 0.4 to 0.9 times their measured conductivities, but CuI at 4 times. The force constants were fitted to the forces in 36 randomly displaced supercells, with Born charges found by perturbation theory with PBEsol+U, on the crystal as relaxed in that, with a U of 2.8 eV on Cr.", "By direction, the solution came to 0.30 W/(m K) along a, 0.48 along b and 0.68 along c, and its principal values are 0.29, 0.48 and 0.69. The lowest lies 4° from the normal to b and c. The lowest isn't settled, since much of it is tunnelling between modes, which this method overestimates across weakly bound layers or chains.", "The heat capacity is 1.95 MJ/(m³ K). In displacements as large as classical thermal motion's, the cubic forces are 23% of the harmonic ones. The strongest bonds set that figure, which says little of a loosely held atom. Over all the modes, most of which carry little heat, the phonons' widths are on average 14.2% of their frequencies, and would be 7.7% without four-phonon scattering. Four-phonon collisions make 34% of the scattering of those that carry the heat.", "Half of the heat is carried by phonons below 35 cm⁻¹, and nine tenths below 279, in a spectrum that reaches 658 and whose widest gap runs from 428 to 498. Half is carried by free paths of over 2.2 nm, in modes that hold 0.59% of the heat capacity. Half is carried by phonons that are faster than 1.7 km/s, and half by those that live longer than 1.5 ps. These medians follow whichever modes still carry the heat, so more scattering can raise them.", "By frequency, in steps of 50 cm⁻¹ from zero, the shares of the heat are 55, 14, 6, 7, 5, 5 and 5%, with 3% above 350. By branch, counted from the lowest at each wavevector, the first 6 carry 25, 16, 2, 11, 2 and 1%, and the other 54 together 43%.", "These are the 8 modes with the largest shares of the heat on this mesh of 315 wavevectors, each with its number of equivalent wavevectors, its frequency, speed and lifetime, and their joint share: branch 1 at q = (0, 0, 1/9), ×2, 11 cm⁻¹, 1.9 km/s, 30 ps, 5.4%; branch 4 at q = (0, 1/5, 0), ×2, 33 cm⁻¹, 4.9 km/s, 4.8 ps, 5.4%; branch 4 at q = (1/7, 1/5, 0), ×4, 35 cm⁻¹, 3.8 km/s, 3.5 ps, 4.4%; branch 1 at q = (1/7, 0, 0), ×2, 9 cm⁻¹, 1.1 km/s, 55 ps, 3.9%; branch 1 at q = (0, 1/5, 0), ×2, 11 cm⁻¹, 1.7 km/s, 26 ps, 3.4%; branch 2 at q = (1/7, 0, 0), ×2, 12 cm⁻¹, 1.6 km/s, 23 ps, 3.1%; branch 2 at q = (1/7, 1/5, 0), ×4, 21 cm⁻¹, 1.9 km/s, 8.9 ps, 2.9%; branch 2 at q = (1/7, 0, −1/9), ×2, 20 cm⁻¹, 2.5 km/s, 8.4 ps, 2.7%. The modes nearest Γ also stand for the longer waves that the mesh misses, so their shares, and those of the lowest frequencies, depend on the mesh. The four-phonon rates are sampled at random, so the lifetime and share of a mode that is scattered mostly that way can be far off.", "It would be 38% higher without four-phonon scattering, the same with one isotope of each element, and 1% higher by relaxation times. Tunnelling between modes gives 52% of it, or 0.25 W/(m K), which is left out of the shares of the heat above. Our own correction for the longest sound waves, which phono3py's mesh samples poorly, gives 8% of the conductivity. In grains of 100 nm, whose walls scatter every phonon, it is 0.46 W/(m K), or 96% as much. Of the heat in those grains, tunnelling aside, half is carried below 52 cm⁻¹ and nine tenths below 284, and the lowest three branches carry 38%. Tunnelling isn't calculated again for the mean values without four-phonon scattering, with one isotope of each element and in grains, but is held at 0.25 W/(m K).", "By the fitted force constants, the lowest optical mode at Γ is 31 cm⁻¹, with 69% of its kinetic energy on Ag and 24% on S (17% on S3); and the lowest mode of the waves that double the cell, at q = (1/2, 0, 0), is 20 cm⁻¹, moving the atoms mostly along c, with 43% of its kinetic energy on Ag, 36% on S (13% on S3 and 12% on S2) and 12% on P. Under 40 cm⁻¹ the fit can be off by tens of cm⁻¹, and can hide a weak instability.", "At 600 K its phonons are strongly damped. Heat then also shifts their frequencies, which is left out, and can change the value by a third or more.", "A separate calculation of its harmonic spectrum, by frozen waves, found no imaginary mode at its own wavevectors."]}, "run_times": {"this_property": ["Drawing of randomly displaced supercells: 4 s on 4 vCPUs (AMD EPYC).", "r²SCAN+rVV10 single point, 40 runs (spin-polarised): from 47 s (120 atoms, 4 k-points) to 5.0 min (200 atoms, 8 k-points) on 16 vCPUs (AMD EPYC), summing to 69 min.", "PBEsol+U single point (40 atoms, 12 k-points, spin-polarised): 29 s on 4 vCPUs (AMD EPYC).", "PBEsol+U relaxation, 2 runs (40 atoms, spin-polarised): 30 s (48 k-points, 2 steps) and 34 s (12 k-points, 10 steps) on 16 vCPUs (AMD EPYC).", "PBEsol+U single point with band energies, 3 runs (40 atoms, 48 k-points, spin-polarised): from 44 s (bands at 11 k-points) to 1.9 min (bands at 65 k-points) on 16 vCPUs, summing to 3.8 min.", "PBEsol+U DFPT permittivity and Born charges with their ground state (40 atoms, 30 k-points, spin-polarised): 51 min on 32 vCPUs (Intel Xeon).", "phono3py and FourPhonon, phonon Boltzmann transport with three-phonon scattering and randomly sampled four-phonon processes, after a fit of force constants to given forces (20 atoms, 315 three-phonon q-points): 6.0 min on 16 vCPUs (AMD EPYC).", "Together these used 48 vCPU-hours."]}}